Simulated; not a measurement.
{"formula": "MnAl6", "space_group": "Cmcm", "property": "magnetic ground state among collinear orders", "method": {"name": "r²SCAN", "program": "dft", "known_error": "On metals of V to Ni other than oxides and halides in our tests, it told rightly whether a magnet has a net moment or is an antiferromagnet in 82 of 96, made strong magnets' net moments 14% too large on average, and gave moments to 13 of 22 that have no magnetic order."}, "notes": ["The moments are spins alone, and a site's is that within a sphere whose radius is about 0.4 of its atom's shortest bond.", "A label such as Al3 counts that element's sites, in the structure's order.", "r²SCAN can give a metal moments that are too large, or that the real one lacks, and can choose the wrong order."], "caution": "Some of these results are doubtful; see the notes after them.", "structure": {"cell": {"a": 7.502, "b": 6.427, "c": 8.815}, "sites": [["Mn", "4c", 0, 0.0382, 0.25], ["Al", "8e", 0.1748, 0, 0], ["Al", "8f", 0, 0.3581, 0.1001], ["Al", "8g", 0.1835, 0.7111, 0.25]], "relaxed_in": "r²SCAN", "starting_structure": "a calculated one from the Materials Project"}, "values": {"magnetic_order": "antiferromagnetic", "kind_of_order_is_decided_in_this_method": true, "net_moment_μB_per_formula_unit": 0.0, "site_moments_μB": {"Mn": [1.63, -1.63], "Al3": [0.03, -0.03]}}, "ground_state": {"method": "r²SCAN", "program": "dft", "energy_above_hull_meV_per_atom": 16}, "notes_on_the_results": {"notes": ["Spins are opposed in all of the Mn–Mn pairs at 4.43 Å and in none at 4.94 Å. The spins form alternating (001) layers, 4.4 Å apart.", "This is the lowest state found from seven collinear starts. With the two compared states relaxed and with the full k-points, this state lies 39 meV per Mn below parallel spins.", "In the relaxed state with parallel spins, an ion's moment is under half of its size here, so that difference isn't a coupling of the spins."]}}